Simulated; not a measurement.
{"formula": "GaN", "space_group": "P6_3mc", "property": "the elastic constants, and the bulk, shear and Young's moduli", "method": {"name": "small strains, starting from the crystal as relaxed in r²SCAN", "program": "VASP 6.6.1", "run_in": "r²SCAN", "as_run": ["VASP strained the relaxed crystal, in r²SCAN."], "in_general": "The cell is strained slightly along each independent direction, its atoms are relaxed, and the elastic constants are read from the stresses, in the ground state's own method and magnetic order. The moduli are Hill's means for a dense polycrystal at 0 K. They say how a perfect crystal gives at first, and nothing of when it yields or breaks. Our DFT code, VASP or ABINIT gives the forces and stresses, and our own scripts fit the constants to them. Outside our DFT code they also relax the atoms, and they correct VASP's stress for its cutoff."}, "notes": ["VASP strained the relaxed crystal, in r²SCAN."], "structure": {"cell": {"a": 3.188, "c": 5.192}, "sites": [["Ga", "2b", "1/3", "2/3", 0], ["N", "2b", "1/3", "2/3", 0.3766]], "relaxed_in": "r²SCAN", "starting_structure": "a calculated one from the Materials Project"}, "values": {"bulk_modulus_in_GPa": 189, "shear_modulus_in_GPa": 112, "Young's_modulus_in_GPa": 280}, "notes_on_the_results": {"notes": ["Elastic constants in GPa (atoms relaxed under strains of about 1%, x along a and y in the plane of a and b): C₁₁ = 347, C₁₂ = 122, C₁₃ = 91.9, C₃₃ = 396, C₄₄ = 96.2.", "A polycrystal, by Hill's mean: bulk modulus 189 GPa, shear modulus 112 GPa, Young's modulus 280 GPa, Poisson's ratio 0.25."]}, "run_times": {"this_calculation": ["The learned potential PET-OMat, finite-difference Hessian to precondition DFT's relaxation, 4 runs (4 atoms): 9 to 10 s each on 4 vCPUs (AMD EPYC), summing to 38 s.", "VASP, r²SCAN relaxation in a fixed cell for the elastic constants, 2 runs (4 atoms, 486 k-points): 77 s (2 steps) and 1.8 min (3 steps) on 4 vCPUs (AMD EPYC).", "VASP, r²SCAN relaxation in a fixed cell for the elastic constants, 2 runs (4 atoms, 486 k-points, 3 steps): 80 to 97 s each on 16 vCPUs (AMD EPYC).", "Together these used 62 vCPU-minutes."]}}